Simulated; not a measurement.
{"formula": "FeAgZn", "space_group": "P4/nmm", "property": "Bader charges", "method": {"name": "r²SCAN, with Bader's analysis of the density", "program": "our DFT code", "known_error": "In our tests on over 100 crystals, our DFT code's and VASP's mean charges of an element differed by 0.01 e in the median, and by about 0.3 e at most, in perchlorates, where our DFT code's match a calculation with all the electrons."}, "notes": ["A Bader charge is not an oxidation state: in a salt it's usually smaller, and in an alloy it also counts how the atoms share the space.", "Our own script averages the atoms' charges, and gives any maximum of the density on a bond between two like atoms of a non-metal or metalloid to those atoms.", "Electrons between the atoms, as in an electride, count as an atom's unless the density has a maximum there.", "The remaining notes are on the crystal's structure and ground state.", "r²SCAN puts the magnetic metals Cr, Fe and Co too low in energy beside many of their compounds, so one that has been made can seem unstable, most of all where that element is among its competing phases.", "r²SCAN can give a metal moments that are too large, or that the real one lacks, and can choose the wrong order."], "structure": {"origin_choice": 2, "cell": {"a": 3, "c": 9.52}, "sites": [["Fe", "2c", 0.25, 0.25, 0.0626], ["Ag", "2c", 0.25, 0.25, 0.395], ["Zn", "2c", 0.25, 0.25, 0.783]], "relaxed_in": "r²SCAN", "starting_structure": "a calculated one from the Alexandria database"}, "values": {"mean_charges_e": {"Fe": 0.07, "Ag": -0.15, "Zn": 0.08}, "mean_basin_volumes_Å3": {"Fe": 12.2, "Ag": 17.6, "Zn": 13.1}}, "ground_state": {"method": "r²SCAN", "program": "our DFT code", "energy_above_hull_meV_per_atom": 51, "magnetic_order": "antiferromagnetic"}, "run_times": {"this_property": ["Our DFT code, r²SCAN single point with Bader charges (12 atoms, 576 k-points, spin-polarised): 23 s on 16 vCPUs (AMD EPYC)."]}}